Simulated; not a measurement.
{"formula": "La2MgZnTe5", "space_group": "Cmc2_1", "property": "point defect", "of": {"defect": "La vacancy", "site": ["La", "4a", 0, 0.1132, 0]}, "method": {"name": "HSE06 supercell at one k-point, with the atoms held where r²SCAN+rVV10 left them after a search in PBEsol, and corrected for its size", "program": "VASP 6.6.1, with our DFT code for the band gap and the permittivities, and pydefect 0.10.1 for the correction"}, "notes": ["Charges from +1 to −3 were calculated, in a supercell of 54 atoms whose images lie 11.5 Å apart. There, at one mean-value k-point, away from Γ, VASP relaxed 38 defect structures with PBEsol, and then, with r²SCAN+rVV10, the best at each charge that the defect held. A relaxation stops, often at its first step in the second functional, once it is predicted to gain under 4 meV more in the first or 8 meV in the second, and that gain is counted. One that runs out of steps may have up to 50 meV left. The size correction (after Kumagai and Oba) uses a static permittivity of 19 to 20 by axis. Of two sites it is on the one that is lowest at a charge of −3, by 0.10 eV in PBEsol. Its other charges were started only there, and on another site its levels may differ.", "Only the nearest neighbours are listed, so longer bonds may be left out.", "The remaining notes are on the crystal's structure and ground state.", "Without spin–orbit coupling, a narrow gap in r²SCAN+rVV10 of a compound of Sb, Te, Hg or Tl can be too wide as well as too narrow.", "With spin–orbit coupling a gap in r²SCAN+rVV10 is usually too narrow, so it needn't be nearer the real one than the gap without."], "caution": "Some of these results are doubtful; see the notes after them.", "structure": {"cell": {"a": 4.366, "b": 19.011, "c": 12.95}, "sites": [["La", "4a", 0, 0.1132, 0], ["La", "4a", 0, 0.1307, 0.3839], ["Mg", "4a", 0, 0.2025, 0.6738], ["Zn", "4a", 0, 0.4367, 0.2318], ["Te", "4a", 0, 0.0468, 0.6246], ["Te", "4a", 0, 0.2861, 0.0231], ["Te", "4a", 0, 0.3103, 0.3335], ["Te", "4a", 0, 0.3544, 0.688], ["Te", "4a", 0, 0.4977, 0.9078]], "relaxed_in": "r²SCAN+rVV10", "starting_structure": "a calculated one from the Alexandria database"}, "values": {"host_band_gap_eV": 1.37, "stable_charges": [1, 0, -1, -3], "further_charges_may_be_stable": true, "transition_levels": [{"charges": "+1/0", "above_valence_band_eV": null, "below_conduction_band_eV": null}, {"charges": "0/-1", "above_valence_band_eV": null, "below_conduction_band_eV": null}, {"charges": "-1/-3", "above_valence_band_eV": 0.57, "below_conduction_band_eV": 0.81}]}, "ground_state": {"method": "r²SCAN+rVV10", "program": "our DFT code", "energy_above_hull_meV_per_atom": 21, "magnetic_order": "none"}, "notes_on_the_results": {"notes": ["VASP then ran HSE06 on five of the defect's structures and on the perfect cell, with the atoms held. Those are the states that were stable in r²SCAN or might become so, and the hybrid hasn't tested any other charge. The valence-band top is the perfect cell's highest level, moved by r²SCAN's step from its k-point to the true top, and the gap of 1.4 eV is HSE06's by our DFT code. These values leave out spin–orbit coupling, which narrows the ground state's gap by 0.20 eV.", "A carrier is widely spread in the hybrid. In so small a cell its exchange with itself and the size correction then make its level too deep, so that isn't settled. In our tests such acceptors came out 0.15 to 0.35 eV deeper than measured.", "As the Fermi level rises through the gap, the defect's charge goes from +1 to 0, then −1, then −3. (+1/0) isn't settled, and came out 0.03 eV above the valence-band top and 1.35 eV below the conduction-band bottom. (0/−1) isn't settled, and came out 0.10 eV above the valence-band top and 1.27 eV below the conduction-band bottom. (−1/−3) lies 0.57 eV above the valence-band top and 0.81 eV below the conduction-band bottom. It takes more than one electron at once, but there the charge −2 lies 0.06 eV higher, so near that a negative U isn't shown.", "Counting from the valence-band top, the study from r²SCAN+rVV10's energies, in the same gap, has (+1/−1) at 0.04 eV; (−1/−2) at 0.47 eV; (−2/−3) at 0.59 eV.", "At a charge of −3, its 8 nearest Te (at first 3.30 to 3.44 Å away) move about 0.05 Å outwards. At a charge of −1, one Zn atom nearby moves 1.1 Å, and then has 4 Te at 2.55 to 2.88 Å, and two Te have formed a bond of 2.81 Å. At a charge of 0, with one unpaired electron and 53% of the atoms' spin on five Te, one Zn atom nearby moves 1.0 Å, and then has 4 Te at 2.55 to 2.89 Å, and two Te have formed a bond of 2.81 Å. At a charge of +1, one Te atom nearby moves 2.5 Å towards the site, and then has 2 Te at 2.77 to 2.88 Å.", "At a charge of 0 a carrier has a wide orbital, which in so small a cell gains up to 0.08 eV too much by exchange with itself, so it may be bound that much less.", "At a charge of −1 or above, the vacancy's holes can bond the anions around it in many ways. So further starting structures brought those anions together, or moved one towards the empty site. The most promising new structures, if any, were also relaxed in r²SCAN+rVV10, and count where it finds them clearly lower. A still lower one isn't ruled out. Much of the conduction-band bottom lies on La, whose 4f levels r²SCAN+rVV10 misplaces, so the defect's levels are less sure than usual."], "on_the_method": {"known_error": "This sort of defect wasn't checked systematically, but donors' levels deeper than 0.1 eV were 0.3 eV from measured ones on average, and anion vacancies' 0.5 eV."}}, "run_times": {"this_property": ["Our DFT code, r²SCAN single point, 2 runs (18 atoms): 21 s (20 k-points) and 51 s (80 k-points) on 4 vCPUs (AMD EPYC).", "Our DFT code, r²SCAN single point with band energies (18 atoms, 20 k-points, bands at 48 k-points): 22 s on 16 vCPUs (AMD EPYC).", "Our DFT code, r²SCAN single point with band energies, 2 runs (18 atoms): 28 s (60 k-points, bands at 4 k-points) and 34 s (20 k-points, bands at 16 k-points) on 4 vCPUs (AMD EPYC).", "Our DFT code, HSE06 single point with band energies (18 atoms, 48 k-points, bands at 1 k-point): 13 min on 32 vCPUs (AMD EPYC).", "Our DFT code, r²SCAN DFPT Γ-point phonons, permittivity and Born charges with their ground state (18 atoms, 81 k-points, further k-points of its own for the field's response): 5.0 min on 16 vCPUs (AMD EPYC).", "pydefect, finite-size charge corrections, 46 runs: 2 to 3 s each on 4 vCPUs, summing to 98 s.", "Its runs, timed or not, include those on the perfect crystal, and the semilocal search for the defect's structures."]}}